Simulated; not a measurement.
{"formula": "Co2As2O7", "space_group": "P1", "property": "band gap", "method": {"name": "HSE06, without phonons or spin–orbit coupling", "program": "dft", "known_error": "In our tests on 44 magnetic insulators of 3d metals, HSE06 missed the measured gap, mostly an edge of absorption, by 0.7 eV on average, and was usually too wide."}, "notes": ["Whether the gap is direct is judged in the zone of the magnetic cell, which is twice as large as the crystal's primitive cell and folds its bands.", "Excitations within a partly filled d shell can absorb light far below this gap.", "The remaining notes are on the crystal's structure and ground state.", "The crystal's structure is within 0.1 Å of space group P-1.", "r²SCAN+U can choose the wrong magnetic order, or give one to a crystal that really has none."], "structure": {"cell": {"a": 6.548, "b": 6.721, "c": 6.724, "alpha": 78.94, "beta": 70.34, "gamma": 70.32}, "sites": [["Co", "1a", 0, 0, 0], ["Co", "1a", 0.0049, 0.6166, 0.3827], ["Co", "1a", 0.5, 0.5014, 0.4991], ["Co", "1a", 0.5081, 0.1153, 0.8823], ["As", "1a", 0.0416, 0.5021, 0.8949], ["As", "1a", 0.4775, 0.6001, 0.9869], ["As", "1a", 0.5199, 0.0171, 0.3961], ["As", "1a", 0.9573, 0.1159, 0.4892], ["O", "1a", 0.0144, 0.6755, 0.0595], ["O", "1a", 0.1292, 0.5782, 0.6345], ["O", "1a", 0.1432, 0.2421, 0.9674], ["O", "1a", 0.2313, 0.1154, 0.463], ["O", "1a", 0.3708, 0.5368, 0.2468], ["O", "1a", 0.3862, 0.8592, 0.9157], ["O", "1a", 0.4457, 0.4493, 0.8316], ["O", "1a", 0.5613, 0.165, 0.5475], ["O", "1a", 0.6125, 0.7577, 0.4642], ["O", "1a", 0.6276, 0.0769, 0.1359], ["O", "1a", 0.7661, 0.5044, 0.9287], ["O", "1a", 0.8574, 0.3767, 0.4186], ["O", "1a", 0.8692, 0.0427, 0.7507], ["O", "1a", 0.991, 0.9415, 0.3229]], "relaxed_in": "r²SCAN+U (U = 2.3 eV on Co)", "starting_structure": "a calculated one from the Materials Project"}, "values": {"band_gap_eV": 3.74, "gap_type": "indirect, but nearly direct", "least_direct_gap_eV": 3.76, "sizes_of_the_largest_moments_within_atomic_spheres_μB": {"Co": 2.64}}, "ground_state": {"method": "r²SCAN+U", "program": "dft", "energy_above_hull_meV_per_atom": 20, "band_gap_eV": 2.84, "magnetic_order": "antiferromagnetic"}, "notes_on_the_results": {"notes": ["The remaining notes are on the crystal's structure and ground state.", "Another structure of this formula, a measured one (COD 2104872) in space group P-1 too but with its atoms arranged differently, lies 6 meV per atom below the crystal."]}, "run_times": {"this_property": ["HSE06 single point with band energies (44 atoms, 18 k-points, bands at 6 k-points, spin-polarised): 6.3 min on 32 vCPUs (Intel Xeon)."]}}